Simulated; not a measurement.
{"formula": "Cu2ZrS3", "space_group": "C2/m", "property": "band gap under pressure", "method": {"name": "r²SCAN, from cells of slightly less and more volume with the shape and atoms relaxed, at 0 K", "program": "dft", "known_error": "In our tests of r²SCAN on nine mostly stiff crystals without moments, the gap's dE/d ln V was on average 1.0 eV from the measured one and its dE/dP 7 meV per GPa, though a soft crystal's error per GPa can be many times that."}, "notes": ["The remaining notes are on the crystal's structure and ground state.", "r²SCAN puts Cu's and Ag's filled d levels too high, so such a compound's gap is typically 0.6 to 1.1 eV too narrow, and can close."], "values": {"gap_slope_with_pressure_meV_per_GPa": -30.3, "gap_slope_with_log_volume_eV": 1.47, "least_direct_gap_slope_with_log_volume_eV": 1.03, "hydrostatic_bulk_modulus_GPa": 48.5}, "structure": {"cell": {"a": 18.427, "b": 3.754, "c": 6.569, "beta": 95.94}, "sites": [["Cu", "4i", 0.043, 0, 0.1742], ["Cu", "4i", 0.2959, 0, 0.5403], ["Zr", "4i", 0.3507, 0, 0.9608], ["S", "4i", 0.0841, 0, 0.8429], ["S", "4i", 0.2429, 0, 0.2193], ["S", "4i", 0.4158, 0, 0.6529]], "relaxed_in": "r²SCAN", "starting_structure": "a calculated one from the Alexandria database"}, "ground_state": {"method": "r²SCAN", "program": "dft", "energy_above_hull_meV_per_atom": 0, "band_gap_eV": 0.7, "magnetic_order": "none"}, "notes_on_the_results": {"notes": ["With 2% less and more volume (steps of 0.02 in ln V), and the shape and atoms relaxed, the pressure changes by +1.06 and −0.88 GPa, which is a bulk modulus of 48.5 GPa. Each 1% of volume changes a by 0.22%, b by 0.19% and c by 0.65%, and the angles too.", "The r²SCAN gap changes by −27 meV when squeezed and by +32 meV when stretched, so dE/d ln V is 1.47 eV and dE/dP is −30.3 meV per GPa.", "The least direct gap changes by −17 meV when squeezed and by +24 meV when stretched, so its dE/d ln V is 1.03 eV and its dE/dP is −21.2 meV per GPa."]}, "run_times": {"this_property": ["r²SCAN relaxation in a fixed cell, 9 runs (12 atoms, 200 k-points): from 12 s (2 steps) to 24 s (4 steps) on 16 vCPUs (AMD EPYC), summing to 2.9 min.", "r²SCAN single point with band energies, 3 runs (12 atoms, 135 k-points): from 8 s to 10 s (both of those: bands at 44 k-points) on 16 vCPUs (AMD EPYC), summing to 28 s.", "Together these used 54 vCPU-minutes."]}}